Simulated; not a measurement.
{"formula": "LaRu2Zn2B", "space_group": "P4/mmm", "property": "plasma frequency and Fermi velocity", "method": {"name": "r²SCAN", "program": "The DFT code and BoltzTraP2 26.3.1", "known_error": "In our tests on 28 metals, its plasma frequencies missed the measured ones by 13% in the median and were mostly too high, most of all in the magnets Fe and FeSn, at 1.7 and 2.6 times the measured."}, "notes": ["BoltzTraP2 interpolated the bands from 486 irreducible k-points. The sums over the Fermi surface are at 300 K, without spin–orbit coupling. The plasma frequency is Drude's, unscreened. All electrons are taken to have one mean free path λ, which isn't calculated. Correlations that make electrons heavier are left out."], "structure": {"cell": {"a": 4.203, "c": 5.55}, "sites": [["La", "1a", 0, 0, 0], ["Ru", "2e", 0, 0.5, 0.5], ["Zn", "2h", 0.5, 0.5, 0.2355], ["B", "1b", 0, 0, 0.5]], "relaxed_in": "r²SCAN", "starting_structure": "a calculated one, made by putting other elements into a structure from the Materials Project or the Crystallography Open Database and relaxing it with the learned potential PET-OMat"}, "values": {"plasma_frequency_eV": 3.2, "rms_fermi_velocity_1e5_m_per_s": 3.84, "resistivity_times_mean_free_path_1e-16_ohm_m2": 20.6, "lowest_plasma_frequency_eV": 3.15, "highest_plasma_frequency_eV": 3.3, "resistivity_times_mean_free_path_along_best_axis_1e-16_ohm_m2": 19.8, "resistivity_times_mean_free_path_along_worst_axis_1e-16_ohm_m2": 22.2}, "ground_state": {"method": "r²SCAN", "program": "dft", "energy_above_hull_meV_per_atom": 0, "magnetic_order": "none"}, "notes_on_the_results": {"notes": ["The plasma frequency is 3.15 eV in the ab plane and 3.30 along c, with a root mean square of 3.20. On their own k-mesh, these sums have 0.43 states per eV and atom at the Fermi level.", "The resistivity times λ is 19.8 × 10⁻¹⁶ Ω m² in the ab plane and 22.2 along c, with a harmonic mean of 20.6."]}, "run_times": {"this_property": ["r²SCAN single point with band energies, 4 runs (6 atoms, 490 k-points): from 11 s (bands at 84 k-points) to 26 s (bands at 320 k-points) on 4 vCPUs (AMD EPYC), summing to 71 s.", "r²SCAN single point with band energies (6 atoms, 490 k-points, bands at 486 k-points): 9 s on 16 vCPUs (AMD EPYC).", "BoltzTraP2, band interpolation and Boltzmann transport, 3 runs (6 atoms, 7 bands): from 5 s (486 irreducible k-points) to 6 s (189 irreducible k-points) on 4 vCPUs, summing to 17 s.", "Together these used 8.3 vCPU-minutes."]}}